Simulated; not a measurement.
{"formula": "Co2SiO4", "space_group": "Pnma", "property": "the elastic constants, and the bulk, shear and Young's moduli", "method": {"name": "small strains, starting from the crystal as relaxed in RPBE", "program": "our DFT code", "run_in": "RPBE", "as_run": ["Our DFT code strained the relaxed crystal, in RPBE."], "in_general": "The cell is strained slightly along each independent direction, its atoms are relaxed, and the elastic constants are read from the stresses, in the ground state's own method and magnetic order. The moduli are Hill's means for a dense polycrystal at 0 K. They say how a perfect crystal gives at first, and nothing of when it yields or breaks. Our DFT code, VASP or ABINIT gives the forces and stresses, and our own scripts fit the constants to them. Outside our DFT code they also relax the atoms, and they correct VASP's stress for its cutoff."}, "notes": ["Our DFT code strained the relaxed crystal, in RPBE."], "caution": "Some of these results are doubtful; see the notes after them.", "values": {"bulk_modulus_in_GPa": null, "shear_modulus_in_GPa": null, "Young's_modulus_in_GPa": null}, "structure": {"cell": {"a": 10.473, "b": 6.085, "c": 4.872}, "sites": [["Co", "4a", 0, 0, 0], ["Co", "4c", 0.2227, 0.25, 0.4933], ["Si", "4c", 0.4055, 0.25, 0.926], ["O", "4c", 0.0527, 0.25, 0.714], ["O", "4c", 0.4071, 0.25, 0.2646], ["O", "8d", 0.1631, 0.5329, 0.2801]], "relaxed_in": "RPBE", "starting_structure": "a measured one from the Crystallography Open Database"}, "notes_on_the_results": {"notes": ["Stiffness: no reliable result. A strained cell lies 0.9 meV per atom lower than it would if its stress were linear in the strain, so the stresses give no reliable elastic constants. That can happen where a strain lets an open shell's orbitals or spins settle into another state, or where the crystal is near an instability.", "A linear fit to the stresses all the same gives, in GPa, C₁₁ = 159, C₁₂ = 78.5, C₁₃ = 78.0, C₂₂ = 184, C₂₃ = 84.5, C₃₃ = 246, C₄₄ = 36.8, C₅₅ = 41.1, C₆₆ = 26.5 (atoms relaxed under strains of about 1%, x along a and y in the plane of a and b, averaged over magnetic domains). Hill's mean of those gives a bulk modulus of 117 GPa and a shear modulus of 41.9 GPa. These numbers may be far off, and don't count as results."]}, "run_times": {"this_calculation": ["Our DFT code, RPBE relaxation in a fixed cell for the elastic constants, 9 runs (56 atoms, 160 k-points, spin-polarised): from 4.1 min (3 steps) to 1.8 h (9 steps) on 16 vCPUs, summing to 5.6 h.", "Our DFT code, RPBE relaxation in a fixed cell for the elastic constants, with its SCF unconverged (56 atoms, 160 k-points, spin-polarised): 29 min on 16 vCPUs (AMD EPYC).", "Our DFT code, RPBE single point for the elastic constants (56 atoms, 160 k-points, spin-polarised): 4.5 min on 16 vCPUs (Intel Xeon).", "Together these used 98 vCPU-hours."]}}